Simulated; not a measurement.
{"formula": "MgPd2Cu2", "space_group": "C2/m", "property": "plasma frequency and Fermi velocity", "method": {"name": "r²SCAN", "program": "The DFT code and BoltzTraP2 26.3.1", "known_error": "In our tests on 28 metals, its plasma frequencies missed the measured ones by 13% in the median and were mostly too high, most of all in the magnets Fe and FeSn, at 1.7 and 2.6 times the measured."}, "notes": ["BoltzTraP2 interpolated the bands from 6298 irreducible k-points. The sums over the Fermi surface are at 300 K, without spin–orbit coupling. The plasma frequency is Drude's, unscreened. All electrons are taken to have one mean free path λ, which isn't calculated. Correlations that make electrons heavier are left out."], "structure": {"cell": {"a": 8.312, "b": 3.902, "c": 5.936, "beta": 133.68}, "sites": [["Mg", "2a", 0, 0, 0], ["Pd", "4i", 0.4149, 0, 0.2073], ["Cu", "4i", 0.1901, 0, 0.5974]], "relaxed_in": "r²SCAN", "starting_structure": "a calculated one from the Alexandria database"}, "values": {"plasma_frequency_eV": 6.53, "rms_fermi_velocity_1e5_m_per_s": 8.08, "resistivity_times_mean_free_path_1e-16_ohm_m2": 9.74, "lowest_plasma_frequency_eV": 6.42, "highest_plasma_frequency_eV": 6.65, "resistivity_times_mean_free_path_along_best_axis_1e-16_ohm_m2": 9.08, "resistivity_times_mean_free_path_along_worst_axis_1e-16_ohm_m2": 10.3}, "ground_state": {"method": "r²SCAN", "program": "dft", "energy_above_hull_meV_per_atom": 84, "magnetic_order": "none"}, "notes_on_the_results": {"notes": ["The plasma frequency is 6.65 eV at 21° from a, 6.51 at 21° from the normal to the ab plane and 6.42 along b, with a root mean square of 6.53. On their own k-mesh, these sums have 0.35 states per eV and atom at the Fermi level.", "The resistivity times λ is 9.08 × 10⁻¹⁶ Ω m² at 3° from the normal to the ab plane, 9.94 at 3° from a and 10.3 along b, with a harmonic mean of 9.74."]}, "run_times": {"this_property": ["r²SCAN single point with band energies, 4 runs (5 atoms, 640 k-points): from 25 s (bands at 320 k-points) to 31 s (bands at 296 k-points) on 4 vCPUs (AMD EPYC), summing to 1.8 min.", "r²SCAN single point with band energies, 7 runs (5 atoms, 640 k-points): from 9 s (bands at 814 k-points) to 17 s (bands at 1,148 k-points) on 16 vCPUs, summing to 86 s.", "BoltzTraP2, band interpolation and Boltzmann transport, 3 runs (5 atoms, 4 bands): from 11 s (814 irreducible k-points) to 29 s (2,295 irreducible k-points) on 4 vCPUs (AMD EPYC), summing to 53 s.", "BoltzTraP2, band interpolation and Boltzmann transport (5 atoms, 4 bands, 6,298 irreducible k-points): 96 s on 32 vCPUs (Intel Xeon).", "Together these used 85 vCPU-minutes."]}}